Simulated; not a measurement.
{"formula": "Ba2BiInO6", "space_group": "Fm-3m", "property": "Bader charges", "method": {"name": "r²SCAN, with Bader's analysis of the density", "program": "our DFT code", "known_error": "In our tests on over 100 crystals, our DFT code's and VASP's mean charges of an element differed by 0.01 e in the median, and by about 0.3 e at most, in perchlorates, where our DFT code's match a calculation with all the electrons."}, "notes": ["A Bader charge is not an oxidation state: in a salt it's usually smaller, and in an alloy it also counts how the atoms share the space.", "Our own script averages the atoms' charges, and gives any maximum of the density on a bond between two like atoms of a non-metal or metalloid to those atoms.", "The values leave out spin–orbit coupling.", "The remaining notes are on the crystal's structure and ground state.", "The ground state's two gaps alone don't show whether spin–orbit coupling has inverted the bands.", "The gap of an oxide of Zn, Cd, In or tetravalent Sn in r²SCAN is often half the real one."], "structure": {"cell": {"a": 8.463}, "sites": [["Ba", "8c", 0.25, 0.25, 0.25], ["Bi", "4a", 0, 0, 0], ["In", "4b", 0.5, 0.5, 0.5], ["O", "24e", 0.247, 0, 0]], "relaxed_in": "r²SCAN", "starting_structure": "a calculated one from the Materials Cloud three-dimensional crystals database, as copied in the data set Massive Atomic Diversity"}, "values": {"mean_charges_e": {"Ba": 1.6, "Bi": 2.62, "In": 2.02, "O": -1.31}, "mean_basin_volumes_Å3": {"Ba": 22.9, "Bi": 11.8, "In": 10.9, "O": 13.8}}, "ground_state": {"method": "r²SCAN", "program": "our DFT code", "energy_above_hull_meV_per_atom": 0, "magnetic_order": "none"}, "run_times": {"this_property": ["Our DFT code, r²SCAN single point with Bader charges (10 atoms, 9×9×9 k-mesh): 7 s on 4 vCPUs (AMD EPYC)."]}}